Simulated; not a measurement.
{"material": "amorphous Al₀.₈Dy₀.₂O₁.₅ on GaN", "family": "amorphous insulators on GaN and silicon carbide", "design": {"channel": "GaN", "host": "Al", "guest": "Dy", "share": 0.2, "nitrogen": 0}, "what": "one cell of amorphous Al₀.₈Dy₀.₂O₁.₅", "formula": "Al37Dy9O69", "method": "Quenched from the melt with the learned potential PET-MAD, which also gave the vibrations, and relaxed with its cell in r²SCAN (our DFT code). The gap with vibrations is from one snapshot, so its difference from the gap at rest is noisy. A gap is at Γ. It passes over one filled level for every 20 anions, and up to as many empty ones that are spread over fewer than ten atoms. Our DFT code is version 0.2.0, and VASP is version 6.6.1, in our patched build r10. PET-MAD gives forces in two ways, as the gradient of its energy and by a quicker direct prediction, which needn't agree with it. This cell was quenched with the gradient, and the glasses in the method's own check against measurements with the direct forces. The optical permittivity is from r²SCAN in VASP.", "check_against_measurements": {"summary": "Barriers for holes were compared with 18 photoemission values from three groups, mostly of simple oxides on GaN. A change of insulator within one group's values was 0.63 eV off, against 1.03 eV for predicting no change, but among the metal oxides alone it was hardly better than predicting no change. Barriers for electrons failed the same check (1.6 eV off, no better than no change), and oxynitrides, the interface's own dipole and the other properties are unchecked.", "properties": {"barrier for holes": {"bar": "missed, with an error in a change of 0.63 eV, where 0.5 was allowed and predicting no change gives 1.03", "least_change_taken_as_resolved": "0.65 eV"}}, "failed": {"barrier for electrons": "an error in a change of 1.63 eV, against a bar of 0.50 and 1.60 for predicting no change"}}, "known_limit": "Against 12 measured cases on GaN and SiC, ten of this method's conduction edges were within about 0.8 eV, as often high as low. MgO's was about 3 eV too low, and that of an oxide of Al and Ti 1.5 eV too high. So a change in the barrier for electrons between insulators was no better than predicting none. Where our DFT code holds a lanthanide's 4f shell in the core, it uses pslibrary's PAW files with an added f projector. That projector was set by agreement with VASP, so a repeat in VASP isn't wholly independent.", "caveats": ["The learned potential treated Dy as Y. DFT has Dy with its 4f shell in the core, so the edges leave out any 4f levels.", "By our own rule, a cell is partly crystallised if its cations' strongest Bragg peak is over half a perfect crystal's. Glassy ones have 0.15 to 0.4 of it, and some lie between.", "The hybrid's gaps of these glasses can miss those of real films by about 2 eV either way. Silica's is 9.9 eV against a measured 8.9 (Afanas'ev and Stesmans, 2000), and MgO's barriers on GaN are 2.3 eV for holes and 0.1 for electrons, against a measured 1.2 and 2.8 (Supardan and colleagues, 2019)."], "quench_ps": 14.1, "partly_crystallised": false, "density_g_cm3": 4.261, "optical_permittivity_zz": 2.921, "gap_ev": {"r2scan": 4.461, "hse06": 5.53, "dielectric_dependent_pbe0": 7.173, "dielectric_dependent_pbe0_with_vibrations": 7.022}, "cations": {"Al": {"anions_around": 4.432, "median_bond_angstrom": 1.797}, "Dy": {"anions_around": 6.556, "median_bond_angstrom": 2.323}}, "largest_force_left_ev_angstrom": 0.026, "structure_from_learned_potential": {"lattice_angstrom": [[11.18, 0.0, 0.0], [0.0, 11.18, 0.0], [0.0, 0.0, 11.18]], "sites_fractional": [["O", 0.6901, 0.6556, 0.4464], ["O", 0.9791, 0.5561, 0.9999], ["O", 0.8633, 0.9212, 0.1622], ["O", 0.0648, 0.7633, 0.0743], ["Al", 0.9081, 0.6865, 0.0736], ["Al", 0.5663, 0.9094, 0.7429], ["Al", 0.952, 0.769, 0.6909], ["Al", 0.0144, 0.4938, 0.5652], ["O", 0.9261, 0.2472, 0.4118], ["Dy", 0.2443, 0.0249, 0.3898], ["O", 0.893, 0.0941, 0.6037], ["Al", 0.4039, 0.2728, 0.7556], ["Dy", 0.8081, 0.5588, 0.3065], ["O", 0.6038, 0.817, 0.1461], ["Al", 0.3767, 0.6068, 0.047], ["Al", 0.6975, 0.3442, 0.8648], ["Al", 0.3962, 0.8774, 0.9256], ["O", 0.5173, 0.542, 0.0569], ["O", 0.94, 0.5024, 0.7569], ["Al", 0.7079, 0.9332, 0.1772], ["O", 0.1735, 0.7091, 0.3528], ["Al", 0.9962, 0.3558, 0.3056], ["O", 0.1389, 0.9876, 0.2274], ["Al", 0.5545, 0.4297, 0.1582], ["O", 0.6159, 0.0555, 0.7367], ["O", 0.3567, 0.3198, 0.9068], ["Al", 0.9917, 0.2089, 0.5499], ["Dy", 0.4204, 0.7729, 0.5765], ["O", 0.6793, 0.5652, 0.6562], ["O", 0.5538, 0.3672, 0.771], ["O", 0.8125, 0.7127, 0.738], ["O", 0.0189, 0.9225, 0.6909], ["O", 0.4345, 0.6629, 0.4093], ["Al", 0.0444, 0.5785, 0.8545], ["O", 0.4226, 0.5914, 0.6776], ["O", 0.612, 0.4892, 0.2912], ["O", 0.4115, 0.8896, 0.7579], ["O", 0.3044, 0.3754, 0.682], ["O", 0.2488, 0.519, 0.0152], ["Al", 0.1383, 0.1272, 0.1598], ["Al", 0.6917, 0.2032, 0.0852], ["Al", 0.2173, 0.3263, 0.5568], ["O", 0.2724, 0.1769, 0.2386], ["Dy", 0.0131, 0.8547, 0.2719], ["O", 0.7198, 0.5081, 0.8924], ["O", 0.106, 0.3501, 0.8746], ["O", 0.2388, 0.7113, 0.6074], ["O", 0.0371, 0.7341, 0.8278], ["Al", 0.6638, 0.0454, 0.8931], ["O", 0.9474, 0.6734, 0.2341], ["Al", 0.48, 0.9127, 0.1853], ["Al", 0.8334, 0.4475, 0.0503], ["Dy", 0.685, 0.1853, 0.6216], ["O", 0.3276, 0.9442, 0.539], ["O", 0.551, 0.1933, 0.1647], ["O", 0.331, 0.3107, 0.4357], ["O", 0.0136, 0.3407, 0.6313], ["O", 0.19, 0.5498, 0.7955], ["Al", 0.4768, 0.2972, 0.4937], ["Al", 0.9487, 0.3269, 0.797], ["O", 0.4207, 0.9825, 0.0535], ["Al", 0.9001, 0.1348, 0.3021], ["O", 0.5902, 0.8956, 0.8973], ["Al", 0.8567, 0.9368, 0.9954], ["O", 0.7627, 0.1649, 0.2342], ["O", 0.0135, 0.2008, 0.2146], ["O", 0.1901, 0.1538, 0.0168], ["O", 0.9525, 0.4751, 0.4207], ["Al", 0.5427, 0.4911, 0.6721], ["O", 0.596, 0.9909, 0.2776], ["O", 0.2787, 0.1483, 0.7783], ["O", 0.1483, 0.1795, 0.5226], ["Al", 0.9395, 0.9531, 0.529], ["Al", 0.618, 0.1446, 0.2962], ["O", 0.5299, 0.4439, 0.5178], ["O", 0.9087, 0.4219, 0.1936], ["Al", 0.7909, 0.5605, 0.7656], ["O", 0.4058, 0.3698, 0.1867], ["O", 0.81, 0.0054, 0.851], ["O", 0.474, 0.2131, 0.624], ["O", 0.6058, 0.8161, 0.6276], ["Al", 0.2677, 0.5549, 0.6579], ["Al", 0.157, 0.1994, 0.8716], ["Dy", 0.1265, 0.5763, 0.1695], ["Al", 0.1274, 0.7348, 0.5015], ["Al", 0.7285, 0.7233, 0.5897], ["Al", 0.2898, 0.3302, 0.2827], ["O", 0.775, 0.5934, 0.1065], ["O", 0.0111, 0.6584, 0.5817], ["O", 0.7885, 0.3033, 0.7318], ["Dy", 0.2371, 0.9709, 0.7078], ["Al", 0.5604, 0.5664, 0.4152], ["O", 0.1501, 0.4019, 0.2755], ["O", 0.0841, 0.8885, 0.4715], ["Al", 0.3274, 0.7267, 0.3112], ["O", 0.0196, 0.1661, 0.7973], ["O", 0.8201, 0.7839, 0.9842], ["O", 0.3136, 0.6502, 0.1813], ["O", 0.9091, 0.001, 0.3792], ["O", 0.638, 0.2022, 0.9293], ["Al", 0.9495, 0.0283, 0.7899], ["Dy", 0.3868, 0.1922, 0.0597], ["O", 0.716, 0.0345, 0.0493], ["O", 0.369, 0.8782, 0.2905], ["O", 0.4272, 0.7307, 0.9669], ["Al", 0.0974, 0.8361, 0.9394], ["O", 0.688, 0.3644, 0.0892], ["O", 0.0038, 0.9635, 0.9371], ["Al", 0.2416, 0.4292, 0.8877], ["Dy", 0.6353, 0.6934, 0.9915], ["O", 0.1742, 0.4829, 0.5427], ["O", 0.858, 0.3322, 0.9382], ["O", 0.852, 0.8276, 0.5591], ["O", 0.2365, 0.8895, 0.8963], ["O", 0.5963, 0.2133, 0.431]]}, "structure_after_r2scan": {"lattice_angstrom": [[11.061, -0.024, 0.158], [-0.024, 11.075, 0.06], [0.158, 0.06, 11.343]], "sites_fractional": [["O", 0.6869, 0.6575, 0.4459], ["O", 0.9817, 0.5544, 0.0055], ["O", 0.8673, 0.9288, 0.162], ["O", 0.0643, 0.7647, 0.0739], ["Al", 0.9079, 0.6875, 0.0744], ["Al", 0.5699, 0.911, 0.7423], ["Al", 0.9514, 0.7668, 0.6965], ["Al", 0.0181, 0.4946, 0.5535], ["O", 0.9234, 0.245, 0.4141], ["Dy", 0.2421, 0.0231, 0.3896], ["O", 0.8999, 0.0916, 0.6104], ["Al", 0.3965, 0.2705, 0.749], ["Dy", 0.8052, 0.5543, 0.3057], ["O", 0.602, 0.8166, 0.1421], ["Al", 0.3759, 0.6073, 0.0497], ["Al", 0.6955, 0.3435, 0.8681], ["Al", 0.3995, 0.8779, 0.9242], ["O", 0.5189, 0.5468, 0.0613], ["O", 0.9375, 0.5017, 0.7741], ["Al", 0.709, 0.9307, 0.1752], ["O", 0.1682, 0.7069, 0.3551], ["Al", 0.9982, 0.3517, 0.3061], ["O", 0.1409, 0.9837, 0.2271], ["Al", 0.5555, 0.4339, 0.1595], ["O", 0.6149, 0.0615, 0.7414], ["O", 0.3597, 0.3239, 0.8991], ["Al", 0.9901, 0.2138, 0.5509], ["Dy", 0.4251, 0.7783, 0.5715], ["O", 0.6921, 0.5583, 0.6485], ["O", 0.5593, 0.3539, 0.755], ["O", 0.8077, 0.7138, 0.7449], ["O", 0.0207, 0.9194, 0.6902], ["O", 0.4294, 0.6616, 0.4095], ["Al", 0.0467, 0.5768, 0.8594], ["O", 0.43, 0.5921, 0.6724], ["O", 0.6071, 0.4906, 0.2918], ["O", 0.4135, 0.8895, 0.7545], ["O", 0.3066, 0.3775, 0.6715], ["O", 0.2466, 0.5201, 0.0184], ["Al", 0.1418, 0.1249, 0.161], ["Al", 0.689, 0.2011, 0.0893], ["Al", 0.2239, 0.3301, 0.5477], ["O", 0.2754, 0.1741, 0.2368], ["Dy", 0.0096, 0.8544, 0.2751], ["O", 0.6995, 0.5079, 0.8849], ["O", 0.1053, 0.3513, 0.8782], ["O", 0.2415, 0.7118, 0.6062], ["O", 0.0376, 0.7333, 0.8304], ["Al", 0.6612, 0.0474, 0.8954], ["O", 0.9407, 0.6749, 0.2329], ["Al", 0.4783, 0.9135, 0.1843], ["Al", 0.8383, 0.4427, 0.0581], ["Dy", 0.6712, 0.2026, 0.6291], ["O", 0.3269, 0.9461, 0.5384], ["O", 0.5476, 0.1834, 0.1707], ["O", 0.3364, 0.3148, 0.4262], ["O", 0.0049, 0.3487, 0.6287], ["O", 0.1952, 0.5496, 0.7969], ["Al", 0.4778, 0.2959, 0.4881], ["Al", 0.9473, 0.3301, 0.7995], ["O", 0.4207, 0.9828, 0.0529], ["Al", 0.8977, 0.1322, 0.3051], ["O", 0.5862, 0.8971, 0.8959], ["Al", 0.8604, 0.9432, 0.9943], ["O", 0.7633, 0.1633, 0.234], ["O", 0.0161, 0.1987, 0.2199], ["O", 0.1921, 0.1579, 0.0188], ["O", 0.9551, 0.4764, 0.4144], ["Al", 0.5494, 0.4886, 0.6668], ["O", 0.5969, 0.9839, 0.2798], ["O", 0.2757, 0.1486, 0.7798], ["O", 0.1484, 0.1874, 0.5189], ["Al", 0.9407, 0.952, 0.5307], ["Al", 0.6177, 0.1391, 0.2992], ["O", 0.5353, 0.4412, 0.5164], ["O", 0.9118, 0.4191, 0.1964], ["Al", 0.7892, 0.5591, 0.7681], ["O", 0.4072, 0.3681, 0.1768], ["O", 0.8091, 0.0073, 0.8513], ["O", 0.4639, 0.2091, 0.6165], ["O", 0.61, 0.8159, 0.6295], ["Al", 0.272, 0.5534, 0.6568], ["Al", 0.1526, 0.198, 0.8755], ["Dy", 0.1224, 0.5763, 0.1726], ["Al", 0.1291, 0.7357, 0.5041], ["Al", 0.7306, 0.7191, 0.5894], ["Al", 0.2929, 0.328, 0.2769], ["O", 0.7744, 0.589, 0.1045], ["O", 0.0116, 0.6551, 0.5862], ["O", 0.7905, 0.3014, 0.7403], ["Dy", 0.2385, 0.9693, 0.7097], ["Al", 0.5571, 0.5677, 0.4149], ["O", 0.1526, 0.4001, 0.2747], ["O", 0.0863, 0.8907, 0.4702], ["Al", 0.3241, 0.7244, 0.3119], ["O", 0.0174, 0.1711, 0.7974], ["O", 0.821, 0.7889, 0.9901], ["O", 0.3112, 0.6495, 0.1833], ["O", 0.9044, 0.9982, 0.3841], ["O", 0.6269, 0.2043, 0.9374], ["Al", 0.9457, 0.0331, 0.7784], ["Dy", 0.3931, 0.1939, 0.0541], ["O", 0.7166, 0.0354, 0.0484], ["O", 0.3663, 0.8778, 0.2922], ["O", 0.4269, 0.7293, 0.9648], ["Al", 0.0975, 0.8375, 0.9388], ["O", 0.6879, 0.3627, 0.0964], ["O", 0.0069, 0.9679, 0.9295], ["Al", 0.2419, 0.4313, 0.8936], ["Dy", 0.6364, 0.694, 0.988], ["O", 0.1788, 0.4863, 0.5375], ["O", 0.8532, 0.3331, 0.9426], ["O", 0.8558, 0.8224, 0.5615], ["O", 0.2396, 0.8904, 0.8962], ["O", 0.5996, 0.211, 0.431]]}, "run_times": ["r²SCAN and HSE06 on the channel's crystal in our DFT code (4 atoms): 11 s on 16 vCPUs (Intel Xeon).", "melt and quench of the insulator on the channel with PET-MAD, 10 runs (302 atoms): 867 to 1,705 s each on 16 vCPUs (AMD EPYC, Intel Xeon).", "r²SCAN relaxation of the stack in our DFT code, 10 runs (392 atoms): 361 to 684 s each on 16 vCPUs (AMD EPYC, Intel Xeon).", "melt, quench and vibrations of the glass with PET-MAD, on its energy's gradient, 6 runs (115 atoms): 3,983 to 4,101 s each on 4 vCPUs (AMD EPYC).", "r²SCAN relaxation of the glass in our DFT code, 6 runs (115 atoms): 103 to 271 s each on 16 vCPUs (AMD EPYC, Intel Xeon).", "levels of the glass in our DFT code, once with HSE06 and twice with dielectric-dependent PBE0, 6 runs (115 atoms): 166 to 311 s each on 16 vCPUs (AMD EPYC, Intel Xeon)."]}